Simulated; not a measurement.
{"formula": "ZrTiCuZn", "space_group": "Pma2", "property": "electric field gradients and quadrupole couplings", "method": {"name": "r²SCAN", "program": "dft", "known_error": "In our tests on 74 crystals, none a known magnet or with a U, 83 quadrupole couplings lay typically 10% from the measured ones, but small ones can be far off, and in four salts with nearly degenerate d orbitals Fe's Mössbauer splittings were mostly 1.6 to 3 times too large."}, "notes": ["The gradients are for atoms at rest. Vzz is the tensor's principal value of largest size. A coupling is the size of eQVzz/h, for the isotope's tabulated quadrupole moment Q (Stone, IAEA, INDC(NDS)-0833, 2021).", "The gradients are those of the magnetic state, whose order, uneven filling of the orbitals or slight distortion can give a site a gradient or an asymmetry that the structure's symmetry forbids. Where it makes a site's atoms differ, the largest is given. An NQR line leaves out the hyperfine field of that order, which would split it.", "The remaining notes are on the crystal's structure and ground state.", "r²SCAN can give a metal moments that are too large, or that the real one lacks, and can choose the wrong order."], "caution": "Some of these results are doubtful; see the notes after them.", "structure": {"cell": {"a": 4.451, "b": 4.571, "c": 6.425}, "sites": [["Zr", "2c", 0.25, 0.2374, 0], ["Ti", "2c", 0.25, 0.2142, 0.4804], ["Cu", "2c", 0.25, 0.6958, 0.277], ["Zn", "2c", 0.25, 0.7158, 0.7146]], "relaxed_in": "r²SCAN", "starting_structure": "a calculated one from the Alexandria database"}, "values": {"sites": {"Zr": {"Vzz_1e21_V_per_m2": -2.02, "asymmetry": 0.31, "isotope": "91Zr", "quadrupole_coupling_size_MHz": 8.6, "highest_NQR_line_MHz": 2.53}, "Ti": {"Vzz_1e21_V_per_m2": 1.37, "asymmetry": 0.03, "isotope": "49Ti", "quadrupole_coupling_size_MHz": 8.17, "highest_NQR_line_MHz": 1.75}, "Cu": {"Vzz_1e21_V_per_m2": 0.81, "asymmetry": 0.39, "Vzz_axis": "at 21° to its shortest bond (to Ti)", "isotope": "63Cu", "quadrupole_coupling_size_MHz": 4.31, "highest_NQR_line_MHz": 2.21}, "Zn": {"Vzz_1e21_V_per_m2": -1.59, "asymmetry": 0.16, "isotope": "67Zn", "quadrupole_coupling_size_MHz": 4.69, "highest_NQR_line_MHz": 1.4}}}, "ground_state": {"method": "r²SCAN", "program": "dft", "energy_above_hull_meV_per_atom": 55, "magnetic_order": "ferromagnetic", "kind_of_order_is_decided_in_this_method": false}, "notes_on_the_results": {"notes": ["By Löwdin's projections, Cu's d orbitals hold 9.64 electrons, and dxy + dx²−y² − (dxz + dyz)/2 − dz² is −0.01, with z along the axis of Vzz. These counts move charge from anions to cations, so they compare only between sites with like neighbours, and to about 0.03 electron. A positive imbalance makes Vzz more positive, but uneven p orbitals, which aren't counted, often outweigh it.", "At Zr, Ti and Zn, a coarser mesh of k-points may change the gradient by up to a quarter, or by 0.04 × 10²¹ V/m² where it is small.", "The remaining notes are on the crystal's structure and ground state.", "The crystal's relaxation began in space group P4mm with 4 atoms in the primitive cell, and didn't keep that symmetry.", "The magnetic order is undecided, since the lowest states are too close to rank with confidence."]}, "run_times": {"this_property": ["r²SCAN single point with electric field gradients, 2 runs (16 atoms, spin-polarised): 94 s (336 k-points) and 3.1 min (700 k-points) on 16 vCPUs (AMD EPYC).", "r²SCAN single point (16 atoms, 1,152 k-points, spin-polarised): 5.3 min on 16 vCPUs (AMD EPYC).", "Together these used 2.7 vCPU-hours."]}}